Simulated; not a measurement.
{"formula": "Na2Np2O7", "space_group": "C2/m", "property": "Mössbauer parameters", "of": {"nucleus": "237Np"}, "method": {"name": "r²SCAN", "program": "dft", "known_error": "In our tests its isomer shifts missed 6 measured ones by 6 mm/s on average, of a range of 92."}, "notes": ["The parameters are for atoms at rest. They are calculated with harder PAW data than usual. Velocities are for the γ ray of 59.54 keV. They are calculated without the U, on the structure and in the magnetic order that r²SCAN+U gave. The coupling is eQVzz, for the ground level's tabulated quadrupole moment Q of +3886 mb (Stone, IAEA, INDC(NDS)-0833, 2021). A site's number counts its element's sites in the structure's order.", "The isomer shift is against NpAl₂, from the density at the nucleus by a straight line that is fitted to the measured shifts of 6 sites. So few sites, of which only one is in a metal, make the known error itself unsure. The one of Np(VI) was missed by 16 mm/s when it was left out of the fit. We haven't compared this nucleus's calculated couplings with measured ones.", "Spin–orbit coupling is left out, which can move the gradients at and beside Np. In our tests it moved some heavy elements' by next to nothing, and Bi's in Bi₂Se₃ by over half.", "The gradients are those of the magnetic state, whose order, uneven filling of the orbitals or slight distortion can give a site a gradient or an asymmetry that the structure's symmetry forbids.", "The line was fitted to shifts from −57 to +35 mm/s, so one outside that range may be further off.", "The remaining notes are on the crystal's structure and ground state.", "The ground state's moments on neptunium are the spins alone, without the orbital moments that spin–orbit coupling brings. The real moments on neptunium, and their order, may be quite different, or they may vanish.", "With spin–orbit coupling a gap in r²SCAN+U is usually too narrow, so it needn't be nearer the real one than the gap without.", "r²SCAN+U can choose the wrong magnetic order, or give one to a crystal that really has none."], "caution": "The crystal's structure or ground state is in some doubt; see the notes after the results.", "structure": {"cell": {"a": 12.628, "b": 7.764, "c": 6.874, "beta": 111.75}, "sites": [["Na", "2a", 0, 0, 0], ["Na", "2b", 0, 0.5, 0], ["Na", "4h", 0, 0.2483, 0.5], ["Np", "4e", 0.25, 0.25, 0], ["Np", "4i", 0.2588, 0, 0.5398], ["O", "4i", 0.1048, 0, 0.4483], ["O", "4i", 0.2891, 0, 0.9053], ["O", "4i", 0.4144, 0, 0.6318], ["O", "8j", 0.0949, 0.2106, 0.8891], ["O", "8j", 0.2433, 0.2971, 0.6809]], "relaxed_in": "r²SCAN+U (U = 1 eV on Np)", "starting_structure": "a guess, made by putting other elements into another crystal's structure, and relaxing or resizing it with learned potentials"}, "values": {"sites": {"Np1": {"isomer_shift_mm_per_s": -58, "quadrupole_coupling_mm_per_s": null}, "Np2": {"isomer_shift_mm_per_s": -50, "quadrupole_coupling_mm_per_s": null}}, "mean_isomer_shift_mm_per_s": -54}, "ground_state": {"method": "r²SCAN+U", "program": "dft", "energy_above_hull_meV_per_atom": 0, "magnetic_order": "ferrimagnetic"}, "notes_on_the_results": {"notes": ["At Np1 the calculation gives a quadrupole coupling eQVzz of −178.69 mm/s, from Vzz = −91.3 at 89° to its shortest bond (to O) and η = 0.71, with Vzz in 10²¹ V/m².", "At Np2 the calculation gives a quadrupole coupling eQVzz of +163.17 mm/s, from Vzz = +83.4 towards a neighbouring O and η = 0.13, with Vzz in 10²¹ V/m².", "No quadrupole coupling is given as a value, since the f shell may be partly filled, and this calculation can't be relied on for which of its orbitals are filled.", "No hyperfine field is given, since at Np it usually comes mostly from the 5f electrons' orbital moment, which needs spin–orbit coupling.", "The remaining notes are on the crystal's structure and ground state.", "Its opposed Np moments are equal, as in an antiferromagnet, and it counts as ferrimagnetic only because no symmetry relates their sites.", "The electrons with a U may settle in several states, and this is the lowest that a search found in this cell."]}, "run_times": {"this_property": ["r²SCAN single point (22 atoms, 30 k-points, spin-polarised): 2.2 min on 4 vCPUs (Intel Xeon).", "r²SCAN single point (22 atoms, 144 k-points, spin-polarised): 73 s on 16 vCPUs (Intel Xeon).", "r²SCAN single point with electric field gradients (22 atoms, 144 k-points, spin-polarised, 800 eV cutoff): 3.6 min on 16 vCPUs (Intel Xeon).", "Together these used 85 vCPU-minutes."]}}